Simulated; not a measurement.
{"series": "HCl* → Cl* + H* on NbSi₂(10-12)", "what_changes": "the layer that covers the face", "about": "These values are gathered from the members' own records, and the series may have further members that aren't given here. A pair of members is compared in the methods that have both. The methods disagree on it if two put it in opposite orders, each by more than any stated margin, and it's otherwise too close to tell if one is within that margin. Signs are counted likewise. A percentage is null where the mean size is within the margin. Agreement between methods doesn't show that they're right.", "quantities": [{"quantity": "the top above the free molecule, in eV", "methods_and_checks": ["Plane-wave PAW DFT. rev-vdW-DF2 made the structures and vibrations, from starts that learned potentials proposed, and r²SCAN+rVV10, optB88-vdW and RPBE are single points on those structures. optB88-vdW is close kin to rev-vdW-DF2, so their agreement shows little. RPBE has no dispersion, so it binds large fragments too weakly, to the slab and to each other. A star marks what is adsorbed. Energies are electronic, with no zero-point energy unless they say so. PET-MAD ran with D3 dispersion. A covered cell keeps its whole layer, and no barrier to getting through that is counted. Against 15 barriers of small molecules on Ru, Rh, Ir and NiAl, derived from measurements (three are those of functionals that match molecular beams, one of them RPBE), the mean absolute error was 0.41 eV (46% of the mean size) in rev-vdW-DF2, 0.50 (55%) in r²SCAN+rVV10, 0.35 (39%) in optB88-vdW and 0.16 (18%) in RPBE. On average rev-vdW-DF2 put the 7 from the gas 0.56 eV (77%) too low, the 5 splittings on the surface 0.29 eV (31%) too low and the 3 recombinations 0.28 eV (22%) too high. In rev-vdW-DF2, 29 differences between them of over 0.2 eV (0.87 on average) were 58% off, and 86% had the right sign. So rev-vdW-DF2 missed our pass mark (0.2 eV and 25%, with differences under 50% off and 85% right in sign). RPBE met it. Trends between faces are barely tested. No measured case had a halogen, a precursor or a large ligand, or was on Mo or a silicide. That check is of clean faces. Among spectators only two values were checked, water's binding among O on Ru and CO's barrier to burning among O on Rh (with 0.44 of a layer, against the measured 0.5), and the mean absolute error was 0.18 eV (20% of the mean size) in rev-vdW-DF2, 0.33 (37%) in r²SCAN+rVV10, 0.18 (21%) in optB88-vdW and 0.27 (30%) in RPBE. These are too few for a pass."], "members": [{"member": "none", "note": "The saddle's mode hardly changes the reacting Cl–H distance, so it's mainly another motion, such as a turn, a slide or an approach to the slab.", "rev-vdW-DF2": -0.18, "r²SCAN+rVV10": -0.21, "optB88-vdW": -0.19}, {"member": "SiCl*, 6 in the cell, or 3.9 a nm²", "rev-vdW-DF2": -0.03, "r²SCAN+rVV10": -0.04, "optB88-vdW": -0.04, "RPBE": 0.51}, {"member": "Cl*, 8 in the cell, or 5.2 a nm²", "note": "Its own record lists doubts.", "rev-vdW-DF2": -0.04, "r²SCAN+rVV10": -0.04, "optB88-vdW": -0.05, "RPBE": 0.42}, {"member": "Cl*, 14 in the cell, or 9.1 a nm²", "note": "Its own record lists doubts.", "rev-vdW-DF2": 0.7, "r²SCAN+rVV10": 0.74, "optB88-vdW": 0.73, "RPBE": 1.46}, {"member": "F*, 21 in the cell, or 13.7 a nm²", "note": "Its own record lists doubts. ", "rev-vdW-DF2": 0.12, "r²SCAN+rVV10": 0.06, "optB88-vdW": 0.03, "RPBE": 0.7}, {"member": "O*, 21 in the cell, or 13.7 a nm²", "note": "On the lowest proposed path DFT found no saddle, and its start relaxed straight to the products. Its own record lists doubts. ", "r²SCAN+rVV10": -0.1, "optB88-vdW": -0.27, "RPBE": 0.19}]}]}